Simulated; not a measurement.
{"formula": "Mg8In2Sn", "space_group": "C2/m", "property": "orbital make-up of the electronic states", "method": {"name": "r²SCAN, with Löwdin's projections of the states", "program": "our DFT code", "known_error": "In our tests on 61 crystals, our DFT code and VASP agreed within 0.05 eV on a centre and 1 point on a share nine times in ten, but another choice of orbitals often changes a share by 10 to 60% of itself, and typically moves a centre by 0.1 eV, or by 0.3 for an early metal's d and 0.7 for a metal's p."}, "notes": ["Our DFT code projects the states on free atoms' orbitals, made orthogonal by Löwdin's method, and our own script averages over energy, so counts and shares are approximate.", "A shell's centre is the mean energy of the middle 80% of its filled states, over all its element's atoms, and its marks are the means around their 10% and 90% points. Its count includes its share of the bonds, so a formally empty shell has one too.", "Energies are from the Fermi level, and states are counted down to −17 eV. A shell may have gaps between its marks, so its centre is a mean and needn't be a level. Weight in a distant band can pull a mark far out, and the centre too.", "Densities of states are of both spins, and are converged to about 5%, except beside narrow peaks and in dips. Those at the Fermi level are averaged over about 0.1 eV, so beside a steep edge they take in its tail.", "These states are calculated without spin–orbit coupling, which would split In 5p and Sn 5p."], "caution": "Some of these results are doubtful; see the notes after them.", "structure": {"cell": {"a": 16.164, "b": 4.486, "c": 7.139, "beta": 106.81}, "sites": [["Mg", "4i", 0.0926, 0, 0.4563], ["Mg", "4i", 0.1809, 0, 0.9143], ["Mg", "4i", 0.3597, 0, 0.8094], ["Mg", "4i", 0.4552, 0, 0.2711], ["In", "4i", 0.2774, 0, 0.354], ["Sn", "2a", 0, 0, 0]], "relaxed_in": "r²SCAN", "starting_structure": "a calculated one from the Alexandria database"}, "values": {"filled_shells": {"In 5s": {"electrons_per_atom": 1.6, "centre_eV": -5.54, "lower_mark_eV": -8.0, "upper_mark_eV": -1.6}, "In 5p": {"electrons_per_atom": 3.3, "centre_eV": -2.76, "lower_mark_eV": -5.8, "upper_mark_eV": -0.6}, "Sn 5s": {"electrons_per_atom": 1.8, "centre_eV": -7.54, "lower_mark_eV": -9.0, "upper_mark_eV": -3.0}, "Sn 5p": {"electrons_per_atom": 4.1, "centre_eV": -2.89, "lower_mark_eV": -5.0, "upper_mark_eV": -0.9}}, "states_at_the_fermi_level_per_eV_per_atom": 0.38, "mean_states_per_eV_per_atom_in_ranges_from_the_fermi_level": {"−1.5 to 0 eV": 0.37, "−0.3 to 0 eV": 0.39, "0 to 0.3 eV": 0.39, "0 to 1.5 eV": 0.4}, "shares_at_the_fermi_level_percent": {"In 5p": 24, "Sn 5p": 10, "In 5s": 4, "Sn 5s": 1, "the rest": 62}, "states_at_the_fermi_level_per_eV_per_atom_of_its_element": {"In 5s": 0.088, "In 5p": 0.5, "Sn 5s": 0.047, "Sn 5p": 0.4}}, "ground_state": {"method": "r²SCAN", "program": "our DFT code", "energy_above_hull_meV_per_atom": 58, "magnetic_order": "none"}, "notes_on_the_results": {"notes": ["Within 1.5 eV of the Fermi level the density of states, per eV and atom and averaged over about 0.1 eV, is highest (0.43) at +0.45 eV. Within 1.5 eV of the Fermi level it is lowest (0.32) at −0.90 eV.", "The rest of the states lies in shells that aren't named, such as most elements' outer s, or in no orbital, as between the atoms. At the Fermi level it is so large that the named shells are a poor description. Most metals' empty p shells aren't projected on, so their neighbours' counts and shares take in part of that weight."]}, "run_times": {"this_property": ["Our DFT code, r²SCAN single point with density of states (11 atoms, 320 k-points, 2,250-point k-mesh for the density of states): 50 s on 16 vCPUs (AMD EPYC)."]}}